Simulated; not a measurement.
{"formula": "Na2PtSe2", "space_group": "Cmc2_1", "property": "doping limits", "method": {"name": "r²SCAN supercells of the charged native defects, at one k-point, corrected for their size, and set against HSE06's band edges", "program": "VASP 6.6.1, with our DFT code for the band edges and the permittivity, and pydefect 0.10.1 for the correction", "known_error": "Where two crystals' limits differed by 0.75 eV or more, the one with the lower value had reached the higher measured carrier density in 26 of 26 p-type pairs, mostly against three oxides, and 36 of 47 n-type ones, and in wide gaps the limits can be too hopeful by 0.7 eV or more."}, "notes": ["The limits are from vacancies of Na, Pt and Se; interstitial Na, Pt and Se; the antisites Se on Na, Se on Pt, Na on Se, Pt on Se, Pt on Na and Na on Pt. Net charges are in brackets, with any spin. With its electrons paired, each is taken at its usual charges, or, if it has none, at growing charges of both signs, up to one that is too great for it, and beyond 4 only as far as its ions' full charges lead. Unpaired electrons are tried where one of those states has a level for them. A listed state needn't be the defect's stable one anywhere in the gap, and at a high charge may include carriers that the host traps beside it. The supercell has 50 atoms, and its images lie 10.7 Å apart. There, at one mean-value k-point, away from Γ, VASP relaxed 86 defect structures with PBEsol, and then, with r²SCAN, each defect's best at each charge that it held. A relaxation stops, often at its first step in the second functional, once it is predicted to gain under 4 meV more in the first or 8 meV in the second, and that gain is counted. One that runs out of steps may have up to 50 meV left. The size correction (after Kumagai and Oba) uses a static permittivity of 7.9 to 16.2 by axis.", "A limit is the Fermi level at which the first of these native defects costs nothing, and says nothing of whether a dopant dissolves or is shallow.", "The remaining notes are on the crystal's structure and ground state.", "The gap in r²SCAN is typically 20 to 30% too narrow, by our tests."], "values": {"host_band_gap_eV": 1.83, "p_type_limit_above_valence_band_eV": -0.58, "n_type_limit_below_conduction_band_eV": 0.25, "growth_for_these_limits": "the best for each doping"}, "structure": {"cell": {"a": 3.709, "b": 10.748, "c": 11.309}, "sites": [["Na", "4a", 0, 0.0618, 0], ["Na", "4a", 0, 0.3253, 0.2287], ["Pt", "4a", 0, 0.3632, 0.882], ["Se", "4a", 0, 0.0511, 0.2611], ["Se", "4a", 0, 0.2225, 0.503]], "relaxed_in": "r²SCAN", "starting_structure": "a calculated one from the Materials Project"}, "ground_state": {"method": "r²SCAN", "program": "our DFT code", "energy_above_hull_meV_per_atom": 0, "magnetic_order": "none"}, "notes_on_the_results": {"notes": ["Aligned by the mean electrostatic potential, HSE06's valence-band top lies 0.44 eV below r²SCAN's, and its conduction-band bottom 0.26 eV above r²SCAN's, whose gap is 1.13 eV with the supercell's settings. These values leave out spin–orbit coupling, which narrows the ground state's gap by 0.02 eV. The chemical potentials are bounded by the crystal's competing phases, calculated in our DFT code with r²SCAN at 0 K. Any lower form of its own formula is ignored.", "p-type limit: −0.58 eV, counted from the valence-band top into the gap, and so inside the band. Only with the Fermi level there would Pt on Na (3+) cost nothing. This is in the growth that favours p-type doping most, with chemical potentials, counted from the elements at 0 K, of −1.73 eV for Na, −0.71 eV for Pt and −0.33 eV for Se, in equilibrium with solid Na₂Se from the Materials Project and solid PtSe₂ from the Materials Project.", "In that growth, with the Fermi level at the valence-band top, the formation energies, in the order in which the donors would pin it, are 1.75 eV for Pt on Na (3+), 1.26 eV for Pt on Na (2+, spin 1/2), 1.53 eV for interstitial Pt (2+), 0.82 eV for interstitial Na (+), 0.97 eV for Se on Na (+), 1.25 eV for Pt on Na (+), 2.94 eV for the Se vacancy (2+), 1.60 eV for interstitial Pt (+, spin 1/2), 2.58 eV for the Se vacancy (+, spin 1/2) and 2.72 eV for Na on Se (+). Where a defect costs more at a greater charge, by these energies it never takes that charge with the Fermi level in the gap. Pt on Na (3+) has 5 Se at 2.53 to 2.84 Å and 3 Pt at 2.87 to 3.57 Å, where Na had 5 Se at 2.95 to 3.06 Å and 3 Pt at 3.13 to 3.50 Å.", "n-type limit: 0.25 eV, counted from the conduction-band bottom into the gap. With the Fermi level there, the Na vacancy (−) costs nothing. By HSE06's edges that is too near the edge to tell whether n-type doping is hindered. This is in the growth that favours n-type doping most, with chemical potentials, counted from the elements at 0 K, of −1.38 eV for Na, 0.00 eV for Pt and −1.04 eV for Se, in equilibrium with elemental Pt and solid Na₂Se from the Materials Project.", "In that growth, with the Fermi level at the conduction-band bottom, the formation energies, in the order in which the acceptors would pin it, are −0.25 eV for the Na vacancy (−), −0.16 eV for the Pt vacancy (2−), 0.11 eV for Na on Pt (−), 1.28 eV for the Se vacancy (2−), 0.84 eV for the Pt vacancy (−, spin 1/2), 2.83 eV for Se on Na (3−), 2.14 eV for Se on Na (2−, spin 1/2), 2.59 eV for Se on Pt (2−), 2.71 eV for interstitial Se (2−), 1.61 eV for the Se vacancy (−, spin 1/2), 1.65 eV for Se on Na (−), 2.20 eV for Se on Pt (−, spin 1/2) and 2.41 eV for Na on Se (−). Where a defect costs more at a greater charge, by these energies it never takes that charge with the Fermi level in the gap. Around the Na vacancy (−), its 6 nearest Se (at first 2.97 to 3.29 Å away) move about 0.05 Å outwards, and its 2 nearest Pt (at first 3.25 Å away) move about 0.05 Å outwards.", "Interstitial Pt (4+), interstitial Pt (3+), Se on Na (3+), Se on Na (2+), Se on Pt (2+), Se on Pt (+), Na on Se (3+), Na on Se (2+), Pt on Se (2+) and Pt on Se (+) are left out, since each doesn't hold that charge here, and takes electrons from the valence band or from distant atoms. Interstitial Se (−), Se on Pt (4−), Se on Pt (3−), Na on Se (3−), Na on Se (2−), Pt on Se (2−) and Pt on Se (−) are left out, since each doesn't hold that charge here, and gives electrons to the conduction band or to distant atoms. Whether a defect holds a charge was tested only in PBEsol or r²SCAN, so a state that is left out might be held with the Fermi level between r²SCAN's band edge and HSE06's. Both limits lie beyond r²SCAN's own band edges, so such a state could pin the Fermi level sooner. A hole or an electron in a wide orbital that is made of a band's own states is taken to move with that band's edge from r²SCAN to HSE06. The formation energies above include that change, which is 0.88 eV for the Se vacancy (2+), 0.44 eV for the Se vacancy (+, spin 1/2), 0.52 eV for interstitial Se (2−), 0.52 eV for Se on Na (3−), 0.26 eV for Se on Na (2−, spin 1/2), 0.52 eV for Se on Pt (2−) and 0.26 eV for Se on Pt (−, spin 1/2).", "The remaining notes are on the crystal's structure and ground state.", "An estimate puts this formula's other structure higher. It rests on a stored DFT result in our DFT code's r²SCAN+rVV10, shifted by a fit to the scale of our DFT code's r²SCAN. Only the shift depends on a structure that a learned potential relaxed."]}, "run_times": {"this_property": ["Our DFT code, r²SCAN single point (10 atoms, 48 k-points): 9 s on 4 vCPUs (AMD EPYC).", "Our DFT code, HSE06 single point with band energies (10 atoms, 96 k-points, bands at 4 k-points): 2.0 min on 16 vCPUs (AMD EPYC).", "Our DFT code, r²SCAN single point with band energies (10 atoms, 96 k-points, bands at 4 k-points): 14 s on 4 vCPUs (AMD EPYC).", "Our DFT code, r²SCAN DFPT Γ-point phonons, permittivity and Born charges with their ground state (10 atoms, 80 k-points, further k-points of its own for the field's response): 51 s on 16 vCPUs (AMD EPYC).", "pydefect, finite-size charge corrections, 109 runs: 2 to 4 s each on 4 vCPUs, summing to 4.2 min.", "Its runs, timed or not, include those on the perfect crystal, and any on an element, but not those behind its hull of competing phases."]}}